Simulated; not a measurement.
{"formula": "Cr2AlC", "space_group": "P6_3/mmc", "property": "dilute substitutional solute", "of": {"solute": "Co"}, "method": {"name": "r²SCAN supercell, relaxed in a fixed cell and corrected for its strain", "program": "dft", "known_error": "In pure non-magnetic metals, plain r²SCAN missed 22 measured heats of solution by 0.13 eV on average and up to 0.5, 32 changes of volume by 0.6 Å³ and up to 3.8, with transition metals' the worst, and 18 bindings with a vacancy by 0.07 eV and up to 0.2, and all three heats at saturation were 0.3 to 0.7 eV too high; no compound was checked; no magnet was checked in this functional."}, "notes": ["One atom of Co took the place of one of Cr or Al or C in an antiferromagnetic supercell of 96 atoms that repeats every 9.9 Å, and the atoms were relaxed in the fixed cell. Each of three unlike sites was calculated.", "No site between the atoms was calculated. Each relaxation kept its starting symmetry, so a lower form with less would have been missed. Zero-point motion and the entropy of vibrations are left out.", "The remaining notes are on the crystal's structure and ground state.", "r²SCAN can give a metal moments that are too large, or that the real one lacks, and can choose the wrong order."], "caution": "The crystal's structure or ground state is in some doubt; see the notes after the results.", "values": {"replaces": "Cr", "heat_of_solution_from_its_element_eV": 0.6, "chemical_potential_of_the_replaced_atom_for_that_heat_from_its_element_eV": -0.06, "replaces_at_saturation": "Al", "heat_of_solution_at_saturation_eV": 1.16, "change_of_volume_Å3_per_solute_atom": -1.5, "solute_moment_μB": 1.0}, "structure": {"cell": {"a": 2.852, "c": 12.795}, "sites": [["Cr", "4f", "1/3", "2/3", 0.5857], ["Al", "2c", "1/3", "2/3", 0.25], ["C", "2a", 0, 0, 0]], "relaxed_in": "r²SCAN", "starting_structure": "a calculated one from the Materials Project"}, "ground_state": {"method": "r²SCAN", "program": "dft", "energy_above_hull_meV_per_atom": 0, "magnetic_order": "antiferromagnetic"}, "notes_on_the_results": {"notes": ["Its heat of solution on Cr is 0.60 eV, counted from ferromagnetic fcc Co (space group Fm-3m, lower in r²SCAN than its usual form). That is for the growth of the host that favours the solute most, with a chemical potential, counted from the element at 0 K, of −0.06 eV for Cr, in equilibrium with elemental C and solid CrAl (structure by analogy). It would be 0.60 eV on Al and 5.09 eV on C, in the growth that favours each. So those differences aren't site preferences. In a growth in which the host is poorest in Cr, the Co prefers the site of Cr to that of Al by 0.12 eV. In a growth in which the host is poorest in Al, the Co prefers the site of Al to that of Cr by 0.06 eV. In a growth in which the host is poorest in C, the Co prefers the site of Al to that of Cr by 0.01 eV. At saturation the heat on Al is 1.16 eV, with chemical potentials, counted from the elements at 0 K, of −0.56 eV for Co and −0.51 eV for Al, in equilibrium with elemental Cr, solid Cr₃C₂ from the Materials Project and solid CoAl from the Materials Project. The higher that is, the less dissolves. r²SCAN puts the magnetic metal Co too low in energy beside many of its compounds, so a heat that is counted from it may be some tenths of an eV too high, above all where the solute loses its moment.", "Relaxing moves the nearest atoms: 3 C by 0.02 Å inwards on average. By the cell's stress and the host's bulk modulus, each atom of Co would shrink the crystal by 1.5 Å³, or 13% of a mean atom's volume. The Co has a moment of 0.97 μB. A real solute's may fluctuate or be screened, which this calculation can't show, and its size and heat depend on it. The cell has a net moment of 2.95 μB, along the solute's.", "The remaining notes are on the crystal's structure and ground state.", "In its magnetic order, a distortion strains the crystal by up to 0.2% and shifts atoms by up to 0.04 Å, which is averaged out in the structure that is given."]}, "run_times": {"this_property": ["Choice of a supercell: 2 s on 16 vCPUs (Intel Xeon).", "r²SCAN single point, 11 runs (spin-polarised): from 21 s (16 atoms, 864 k-points) to 9.3 min (96 atoms, 144 k-points) on 16 vCPUs (AMD EPYC), summing to 28 min.", "r²SCAN single point (96 atoms, 144 k-points, spin-polarised): 7.0 min on 32 vCPUs (AMD EPYC).", "r²SCAN relaxation in a fixed cell, 7 runs (96 atoms, 16 k-points, spin-polarised): from 1.8 min (5 steps) to 8.3 min (6 steps) on 16 vCPUs (AMD EPYC), summing to 28 min.", "Together these used 19 vCPU-hours.", "Its runs, timed or not, include those on the perfect crystal, but not any shared ones behind its elements' energies and its competing phases."]}}